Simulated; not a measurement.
{"material": "amorphous Si₇₀B₂₅Zr₅ oxide", "nominal_atomic_percent": {"B": 8.7, "O": 65.22, "Si": 24.35, "Zr": 1.74}, "how_its_cells_were_made": "The learned potential PET-MAD-S 1.6 cooled 6 melts of about 99 atoms (starting temperature 4400 to 4500 K) at 120 K/ps, with its pressure corrected to DFT's, to 45% of their starting temperature, and then to 300 K in a few ps. VASP, in r²SCAN+rVV10 without spin, then relaxed each glass's atoms and volume at 0 K. Springs kept the hot anions from pairing. So fast a quench leaves more disorder than a real glass has, and the composition may really crystallise or unmix.", "cell": "Number 1 of 6. One cell's values scatter about the glass's.", "atoms_in_the_cell": {"B": 8, "O": 64, "Si": 24, "Zr": 2}, "structure": {"method": "A learned potential's quench, last relaxed in r²SCAN+rVV10 by our DFT code.", "cubic_cell_side_angstrom": 11.417, "positions_angstrom": {"B": [[5.74, 4.12, 8.25], [0.25, 3.26, 1.08], [4.29, 6.65, 3.71], [9.34, 11.29, 1.49], [6.57, 0.04, 7.73], [4.69, 4.55, 2.74], [4.59, 0.64, 6.32], [7.81, 3.63, 2.41]], "O": [[9.57, 6.32, 4.85], [2.5, 2.29, 4.42], [8.64, 4.3, 3.26], [3.0, 6.36, 3.98], [6.55, 10.8, 2.46], [6.37, 3.16, 7.47], [7.91, 3.84, 1.02], [9.0, 3.14, 7.78], [5.9, 1.37, 0.71], [2.67, 6.75, 6.5], [7.12, 0.09, 8.98], [11.09, 2.27, 9.2], [4.92, 1.67, 5.47], [3.54, 11.26, 6.0], [10.93, 8.89, 0.3], [1.11, 7.15, 1.38], [9.55, 4.24, 10.18], [7.12, 6.24, 4.02], [1.15, 2.41, 0.56], [0.07, 11.42, 4.46], [0.53, 10.88, 10.17], [9.07, 10.15, 2.23], [2.73, 9.21, 7.5], [8.4, 11.26, 4.36], [1.8, 9.55, 5.05], [1.94, 4.46, 8.51], [9.91, 0.44, 6.5], [10.5, 6.16, 0.01], [4.51, 1.53, 2.88], [4.73, 7.52, 8.09], [7.97, 4.58, 5.86], [10.48, 11.4, 0.75], [0.54, 4.5, 1.6], [4.83, 5.89, 2.69], [0.36, 2.23, 5.92], [4.51, 3.9, 3.96], [6.38, 5.26, 8.55], [8.37, 0.83, 1.32], [0.64, 6.84, 4.7], [1.07, 11.26, 6.9], [7.38, 8.83, 3.99], [10.37, 7.5, 2.65], [1.55, 5.43, 10.85], [1.58, 4.58, 5.43], [10.61, 8.92, 4.78], [4.86, 3.8, 1.58], [2.66, 2.01, 9.38], [0.67, 9.49, 2.65], [11.23, 5.91, 8.94], [4.48, 3.83, 8.7], [7.37, 11.01, 6.7], [9.31, 10.25, 10.07], [5.29, 0.41, 7.48], [5.0, 7.61, 4.38], [10.33, 2.91, 0.99], [8.71, 2.1, 10.37], [6.95, 7.58, 6.29], [6.86, 2.76, 2.82], [2.81, 2.74, 6.89], [2.23, 7.11, 8.98], [7.13, 8.91, 9.19], [8.66, 6.63, 9.29], [6.99, 10.46, 11.32], [7.94, 1.98, 5.73]], "Si": [[0.03, 8.32, 1.72], [0.0, 0.65, 5.96], [4.1, 2.32, 4.23], [7.78, 3.24, 6.7], [9.92, 5.94, 9.91], [10.66, 10.3, 10.96], [1.41, 5.76, 9.28], [8.35, 5.33, 4.49], [5.52, 2.36, 1.93], [6.89, 0.14, 1.06], [7.81, 10.21, 3.31], [1.77, 3.01, 5.68], [3.02, 3.26, 8.41], [6.6, 7.61, 4.72], [9.6, 2.83, 9.19], [3.17, 7.65, 7.76], [9.04, 3.21, 0.11], [0.44, 9.85, 4.22], [2.31, 10.3, 6.4], [7.67, 10.24, 9.86], [8.42, 0.45, 5.83], [0.57, 5.82, 0.65], [1.98, 6.13, 5.19], [10.61, 7.37, 4.26]], "Zr": [[6.74, 7.2, 8.24], [1.07, 1.38, 10.28]]}}, "density": {"method": "The volume that VASP's r²SCAN+rVV10 gave after the learned potential's quench.", "known_error": "It was 4% from the measured density (root mean square) in 45 oxide glasses and dense films.", "g_per_cm3": 2.19}, "thermal_conductivity": {"method": "Calculated by the harmonic theory of Allen and Feldman, in r²SCAN+rVV10 without spin, by our plane-wave PAW DFT code. That relaxed the cell's atoms again at its volume, to 0.003 eV/Å, and found its force constants by perturbation theory, at 500 eV and Γ. They were interpolated to 4×4×4 wavevectors, with the long-ranged forces of the Born charges. A mode's diffusivity sums its couplings to the others by the heat flux, and we gave that sum's delta function a Gaussian's standard deviation of 1.6 meV, which is four spacings of the lower half of the modes. The modes have Bose–Einstein statistics, and the structure is frozen at every temperature. Anharmonicity, the long free paths of sound waves, any electrons' heat and a film's interfaces are left out.", "known_error": "It usually reads low, and it failed its check on films. For about 55 bulk oxide glasses at room temperature, it gave a median 0.8 of the measured value, and 0.65 to 1.1 for eight in ten. About a quarter of those were measured as diffusivities, which we multiplied by our own heat capacities. For 19 oxide and nitride films the median was 0.8 too, but that range was 0.5 to 1.6, and it predicted the changes between one laboratory's films no better than assuming none. In–Zn and In–Ga–Zn oxides read 0.45 to 0.75, and no oxide of Hf or Zr could be checked. Other temperatures are nearly unchecked, and the cold values can be much lower still, as Si₃N₄'s was at 100 K.", "at_300_k_w_per_m_k": 0.711, "along_x_y_and_z_at_300_k_w_per_m_k": [0.715, 0.782, 0.636], "by_temperature_w_per_m_k": {"100 K": 0.384, "150 K": 0.511, "200 K": 0.598, "250 K": 0.662, "300 K": 0.711, "400 K": 0.781, "500 K": 0.827, "600 K": 0.858}}, "dielectric_response": {"method": "Perturbation theory in r²SCAN+rVV10 by our DFT code, on a shifted 2×2×2 mesh, with the ions' part from the harmonic modes at Γ. One soft mode can dominate that part in a cell.", "known_error": "These weren't themselves checked against measurements. In 356 oxide cells both constants were a median 2% above those of a method in VASP, whose static constant erred by about 25% against measured oxides. That one was 1.6 to 1.8 times too high for five of nine films with much La or Zr, and only 0.4 to 0.6 of the four highest measured constants, those of Nb₂O₅, SrTa₂O₆, LaLuO₃ and a bismuth borate.", "electronic_dielectric_constant": 2.17, "static_dielectric_constant": 3.92, "mean_born_charges_e": {"B": 2.18, "O": -1.61, "Si": 3.2, "Zr": 4.26}}, "run_times": ["r²SCAN+rVV10 relaxation, perturbation theory with a field and Allen–Feldman sums in our DFT code (98 atoms): 408 s on 16 vCPUs (AMD EPYC)."]}